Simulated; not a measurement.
{"formula": "WCoP", "space_group": "Pnma", "property": "a calculation that gave no result", "of": {"calculation": "a search for hops corrected by DFT", "settings": {"ion": "Co", "by": "interstitial", "directions": 1}}, "method": {"name": "a search for hops corrected by DFT, for the crystal as relaxed in r²SCAN", "program": "UPET 0.3.1, and the DFT code"}, "notes": ["The remaining notes are on the crystal's structure and ground state.", "r²SCAN puts the magnetic metals Cr, Fe and Co too low in energy beside many of their compounds, so one that has been made can seem unstable, most of all where that element is among its competing phases."], "structure": {"cell": {"a": 5.751, "b": 3.732, "c": 6.679}, "sites": [["W", "4c", 0.0333, 0.25, 0.1682], ["Co", "4c", 0.1396, 0.25, 0.569], ["P", "4c", 0.2681, 0.25, 0.8786]], "relaxed_in": "r²SCAN", "starting_structure": "a calculated one from the Materials Project"}, "ground_state": {"method": "r²SCAN", "program": "dft", "energy_above_hull_meV_per_atom": 7, "magnetic_order": "none"}, "notes_on_the_results": {"notes": ["No barrier is given for interstitial Co, since DFT didn't settle the saddle in 10 steps from the learned potential's structure. The search ran in the learned potential PET-MAD, in a supercell of 48 atoms that repeats every 8.8 Å, with the crystal's lattice held. The interstitial is neutral, since the crystal is a metal. As the potential relaxes it in this supercell, without DFT, the interstitial can rest in several forms. Form A is at (0.14, 0.75, 0.17), with 1 P at 1.98 Å, 3 W at 2.29 to 2.51 Å and 1 Co at 2.08 Å. Form B, which is 0.10 eV higher, is at (0.04, 0.59, 0.14), with 2 P at 2.05 to 2.10 Å, 2 W at 2.09 to 2.37 Å and 2 Co at 2.22 to 2.38 Å. In r²SCAN, form A is the lowest, and form B is 0.22 eV higher. Energies are counted from the interstitial's lowest form, and the potential's values, in the same supercell, are in brackets. Those values, all of the potential's other figures below and the lengths of the hops come from structures that the potential relaxed and DFT didn't. The interstitial's hop calculated in r²SCAN is one from form B to form B, of 3.23 Å along ⟨201⟩, with its saddle at 0.41 eV (0.98). DFT's steps broke off before they had settled the saddle at 0.41 eV, so that energy is only the last step's, and is no result. The potential's own energies, on structures that it relaxed and DFT didn't, give 0.98 eV in this supercell. Taken as they stand, DFT's give a path along a at 0.41 eV. That figure comes from a run that broke down, so it is no result. In the supercell the potential has 0.98 eV for the saddle that limits its own easiest path, and on the same structures, with no atom moved, a second potential, PET-OMat, has 0.80 eV."]}, "run_times": {"this_calculation": ["The learned potential PET-MAD, relaxations and nudged elastic bands for an interstitial's hops, then single points of the smaller cell in PET-OMat (49 atoms, at least 22 paths, minima and saddles relaxed again with 289 atoms): 2.3 h on 16 vCPUs (AMD EPYC).", "The learned potential PET-MAD, finite-difference Hessian to precondition DFT's steps, 3 runs (49 atoms): 55 to 58 s each on 4 vCPUs (AMD EPYC), summing to 2.8 min.", "r²SCAN single point, 17 runs (49 atoms, 105 k-points): 76 s to 2.5 min each on 16 vCPUs (AMD EPYC), summing to 35 min.", "Together these used 46 vCPU-hours."]}}